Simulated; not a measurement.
{"formula": "YbHf2H7", "space_group": "I4mm", "property": "orbital make-up of the electronic states", "method": {"name": "r²SCAN, with Löwdin's projections of the states", "program": "our DFT code", "known_error": "In our tests on 61 crystals, our DFT code and VASP agreed within 0.05 eV on a centre and 1 point on a share nine times in ten, but another choice of orbitals often changes a share by 10 to 60% of itself, and typically moves a centre by 0.1 eV, or by 0.3 for an early metal's d and 0.7 for a metal's p."}, "notes": ["Our DFT code projects the states on free atoms' orbitals, made orthogonal by Löwdin's method, and our own script averages over energy, so counts and shares are approximate.", "A shell's centre is the mean energy of the middle 80% of its filled states, over all its element's atoms, and its marks are the means around their 10% and 90% points. Its count includes its share of the bonds, so a formally empty shell has one too.", "Energies are from the Fermi level, and states are counted down to −12 eV, or −17 for Yb 5d and Hf 5d. A shell may have gaps between its marks, so its centre is a mean and needn't be a level. Weight in a distant band can pull a mark far out, and the centre too.", "Densities of states are of both spins, and are converged to about 5%, except beside narrow peaks and in dips. Those at the Fermi level are averaged over about 0.1 eV, so beside a steep edge they take in its tail.", "The rest of the states lies in shells that aren't named, such as most elements' outer s, or in no orbital, as between the atoms. Most metals' empty p shells aren't projected on, so their neighbours' counts and shares take in part of that weight.", "The d shell of Yb is wide enough to take in part of the neighbours' states, so its weight in the filled states and at the Fermi level can be too high.", "These states are calculated without spin–orbit coupling, which would split Hf 5d and Yb 4f.", "The remaining notes are on the crystal's structure and ground state.", "r²SCAN binds trivalent Yb too weakly, by about 0.6 eV for each Yb atom beyond its usual error, and divalent YbCl₂ by 0.4, in our tests against measurement. It also puts Yb's filled 4f levels too high, which narrows the gap of a compound of divalent Yb or closes it."], "structure": {"cell": {"a": 3.36, "c": 15.136}, "sites": [["Yb", "2a", 0, 0, 0], ["Hf", "2a", 0, 0, 0.3253], ["Hf", "2a", 0, 0, 0.6689], ["H", "2a", 0, 0, 0.5181], ["H", "4b", 0, 0.5, 0.1013], ["H", "4b", 0, 0.5, 0.2485], ["H", "4b", 0, 0.5, 0.4006]], "relaxed_in": "r²SCAN", "starting_structure": "a guess, made by putting other elements into another crystal's structure, and relaxing or resizing it with learned potentials"}, "values": {"filled_shells": {"Yb 5d": {"electrons_per_atom": 1.9, "centre_eV": -5.79, "lower_mark_eV": -8.4, "upper_mark_eV": -2.0}, "Yb 4f": {"electrons_per_atom": 13.8, "centre_eV": -0.47, "lower_mark_eV": -0.6, "upper_mark_eV": -0.4}, "Hf 5d": {"electrons_per_atom": 3.1, "centre_eV": -4.06, "lower_mark_eV": -7.5, "upper_mark_eV": -0.7}, "H 1s": {"electrons_per_atom": 1.1, "centre_eV": -6.4, "lower_mark_eV": -8.9, "upper_mark_eV": -4.3}}, "states_at_the_fermi_level_per_eV_per_atom": 0.066, "mean_states_per_eV_per_atom_in_ranges_from_the_fermi_level": {"−1.5 to 0 eV": 1.03, "−0.3 to 0 eV": null, "0 to 0.3 eV": null, "0 to 1.5 eV": 0.26}, "shares_at_the_fermi_level_percent": {"Hf 5d": 65, "Yb 4f": 21, "Yb 5d": 9, "H 1s": 2, "the rest": 3}, "states_at_the_fermi_level_per_eV_per_atom_of_its_element": {"Yb 5d": 0.058, "Yb 4f": 0.14, "Hf 5d": 0.22, "H 1s": 0.002}}, "ground_state": {"method": "r²SCAN", "program": "our DFT code", "energy_above_hull_meV_per_atom": 0, "magnetic_order": "none"}, "notes_on_the_results": {"notes": ["No value is given for the mean density of states from −0.3 to 0 eV or from 0 to 0.3 eV, since the k-mesh may be too coarse for them.", "Within 1.5 eV of the Fermi level the density of states, per eV and atom and averaged over about 0.1 eV, is highest (5.85) at −0.45 eV. It stays above half of that from −0.58 to −0.38 eV. Within 1.5 eV of the Fermi level it is lowest (0.066) at the Fermi level."]}, "run_times": {"this_property": ["Our DFT code, r²SCAN single point with density of states (10 atoms, 11×11×11 k-mesh, 20×20×20 k-mesh for the density of states): 18 s on 16 vCPUs (AMD EPYC)."]}}